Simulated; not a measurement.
{"formula": "Ba3LaRuIrO9", "space_group": "P6_3mc", "property": "lattice thermal conductivity", "of": {"temperature_K": 300}, "method": {"name": "the phonons' Boltzmann equation with three-phonon, four-phonon and isotope scattering but none by spins, and wave-like tunnelling between branches, on forces from r²SCAN", "program": "The DFT code, phono3py 4.13 and FourPhonon 1.3, with our own scripts for the force constants", "known_error": "In our test of r²SCAN near 300 K on 7 crystals with such strongly damped phonons, it was typically a factor of 1.4 from the measured value, and mostly too low. None of those was a metal or a magnet, or held hydrogen."}, "notes": ["The crystal is taken as perfectly ordered, and any mixing of its elements on one kind of site, as in a solid solution, would usually lower the conductivity, and greatly if their masses differ widely.", "The conductivity is a mean over directions, for the perfect lattice as it is at 0 K, whether or not that survives to this temperature.", "The force constants were fitted to the forces in 24 randomly displaced supercells, without the long-range forces of Born charges, for which the crystal's gap in r²SCAN is too narrow.", "The strongest bonds set the cubic forces' share, which says little of a loosely held atom.", "The carriers' medians are weighted by the heat that each mode carries, and that of the free path needn't be the product of the other two. These medians follow whichever modes still carry the heat, so more scattering can raise them.", "Branches are counted from the lowest at each wavevector.", "The phonons' mesh has 147 wavevectors, and a listed mode's share of the heat is that of all its equivalent wavevectors together. The modes nearest Γ also stand for the longer waves that the mesh misses, so their shares, and those of the lowest frequencies, depend on the mesh.", "Tunnelling between branches is in the conductivity, and is left out of the shares of the heat and of the medians.", "An element's sites are numbered in the order in which the structure lists them.", "The heat capacity and the diffusivity too are the vibrations' alone.", "Wavevectors q are in the reciprocal axes of the conventional cell.", "The values leave out spin–orbit coupling.", "The remaining notes are on the crystal's structure and ground state.", "The magnetic orders were compared without spin–orbit coupling, which is strong on Ru, and can change which is lowest.", "r²SCAN can choose the wrong magnetic order, or give one to a crystal that really has none."], "caution": "Some of these results are doubtful; see the notes after them.", "structure": {"cell": {"a": 5.953, "c": 15.048}, "sites": [["Ba", "2a", 0, 0, 0], ["Ba", "2b", "1/3", "2/3", 0.1397], ["Ba", "2b", "1/3", "2/3", 0.8528], ["La", "2a", 0, 0, 0.2476], ["Ru", "2b", "1/3", "2/3", 0.4169], ["Ir", "2b", "1/3", "2/3", 0.5815], ["O", "6c", 0.1795, 0.8205, 0.3466], ["O", "6c", 0.1788, 0.8212, 0.6566], ["O", "6c", 0.4915, 0.5085, 0.4974]], "relaxed_in": "r²SCAN", "starting_structure": "a calculated one from the Materials Project"}, "values": {"conductivity_W_per_m_K": 1.0, "conductivity_by_axis_W_per_m_K": {"a": 1.1, "b": 1.1, "c": 0.82}, "isotopically_pure_conductivity_W_per_m_K": 1.0, "conductivity_in_100_nm_grains_W_per_m_K": 0.96, "conductivity_by_axis_within_one_100_nm_grain_W_per_m_K": {"a": 1.0, "b": 1.0, "c": 0.8}, "frequency_below_which_heat_is_carried_in_100_nm_grains_cm-1": {"50%": 58, "90%": 286}, "percent_of_heat_by_the_lowest_three_branches_in_100_nm_grains": 32, "lattice_thermal_diffusivity_mm2_per_s": 0.45, "isochoric_heat_capacity_MJ_per_m3_K": 2.24, "heat_carriers": {"median_free_path_nm": 2.8, "median_speed_km_per_s": 1.8, "median_lifetime_ps": 1.6, "percent_of_heat_capacity_that_carries_half_the_heat": 1.9}, "frequency_below_which_heat_is_carried_cm-1": {"50%": 53, "90%": 243}, "percent_of_heat_by_frequency_cm-1": {"0 to 50": 45, "50 to 100": 24, "100 to 150": 12, "150 to 200": 5, "200 to 250": 3, "250 to 300": 1, "300 to 350": 3, "350 to 400": 0, "over 400": 5}, "percent_of_heat_by_branch": {"1": 9, "2": 15, "3": 9, "4": 15, "5": 5, "6": 1, "7 to 90": 46}, "modes_that_carry_the_most_heat": [{"branch": 4, "at": "q = (1/7, 0, 0)", "equivalent_wavevectors": 6, "frequency_cm-1": 45, "speed_km_per_s": 4.3, "lifetime_ps": 5.7, "percent_of_heat": 11.5}, {"branch": 2, "at": "q = (1/7, 0, 0)", "equivalent_wavevectors": 6, "frequency_cm-1": 24, "speed_km_per_s": 2.5, "lifetime_ps": 10, "percent_of_heat": 6.8}, {"branch": 5, "at": "q = (1/7, 0, 1/3)", "equivalent_wavevectors": 12, "frequency_cm-1": 52, "speed_km_per_s": 3.3, "lifetime_ps": 2.5, "percent_of_heat": 4.7}, {"branch": 1, "at": "q = (1/7, 0, 1/3)", "equivalent_wavevectors": 12, "frequency_cm-1": 25, "speed_km_per_s": 1.7, "lifetime_ps": 5.8, "percent_of_heat": 3.1}, {"branch": 2, "at": "q = (1/7, 0, 1/3)", "equivalent_wavevectors": 12, "frequency_cm-1": 29, "speed_km_per_s": 2.5, "lifetime_ps": 2.4, "percent_of_heat": 2.7}, {"branch": 1, "at": "q = (1/7, 0, 0)", "equivalent_wavevectors": 6, "frequency_cm-1": 20, "speed_km_per_s": 2.8, "lifetime_ps": 3.0, "percent_of_heat": 2.6}, {"branch": 3, "at": "q = (1/7, 1/7, 1/3)", "equivalent_wavevectors": 12, "frequency_cm-1": 45, "speed_km_per_s": 2.3, "lifetime_ps": 2.6, "percent_of_heat": 1.9}, {"branch": 3, "at": "q = (0, 0, 1/3)", "equivalent_wavevectors": 2, "frequency_cm-1": 32, "speed_km_per_s": 3.3, "lifetime_ps": 4.8, "percent_of_heat": 1.7}], "heat_capacity_weighted_anharmonic_linewidth_percent_of_frequency": 4.3, "cubic_forces_at_classical_thermal_displacements_percent_of_harmonic": 17, "four_phonon_percent_of_heat_carrying_phonons_scattering": 13, "tunnelling_percent_of_conductivity": 35}, "ground_state": {"method": "r²SCAN", "program": "dft", "energy_above_hull_meV_per_atom": 3, "magnetic_order": "antiferromagnetic"}, "notes_on_the_results": {"notes": ["The forces are those of the antiferromagnetic state that was calculated, at 0 K. Its spins then have less symmetry than the crystal, so the fit averages the force constants over their domains, and misses the harmonic forces by 4.4%. Heat that the spins carry is left out, and so is their scattering of phonons. That scattering would lower the lattice's part, above all where the spins are disordered. In our test at 300 K, MnF₂, MnO and MnTe, and NiO and Fe₂O₃ with a U, came out at 0.7 to 1.4 times their measured conductivities, but Cr₂O₃ at 3.4 times.", "The conductivity would be 11% higher without four-phonon scattering, and 2% lower in the relaxation-time approximation.", "Our own correction for the longest sound waves, which phono3py's mesh samples poorly, gives 10% of the conductivity.", "The grains' walls are taken to scatter every phonon. The conductivity in grains includes 0.35 W/(m K) of tunnelling, which was calculated again with the walls' scattering added to the modes' widths. The values by axis within one grain include tunnelling.", "Tunnelling isn't calculated again for the mean values without four-phonon scattering and with one isotope of each element, but is held at 0.35 W/(m K).", "By the fitted force constants, the lowest optical mode at Γ is 29 cm⁻¹, moving the atoms mostly perpendicular to c, with 100% of its kinetic energy on O (38% on O1 and 33% on O3); and the lowest mode of the waves that double the cell, at M, is 24 cm⁻¹, moving the atoms mostly along c, with 63% of its kinetic energy on Ba (41% on Ba3 and 22% on Ba2) and 12% on Ir. Under 40 cm⁻¹ the fit can be off by tens of cm⁻¹, and can hide a weak instability. A mode can be low because its atoms are heavy, so these shares needn't show which atom is held most loosely. But a separate calculation by frozen waves gave 10i cm⁻¹ for the lowest optical mode at Γ. So at least one of the two calculations is off there, and the conductivity may be too.", "At 300 K its phonons are strongly damped. Heat then also shifts their frequencies, which is left out, and can change the value by a third or more.", "The fitted force constants give no imaginary phonon.", "Its harmonic spectrum, by frozen waves, leaves it unsettled whether any mode is imaginary. The lowest came out at 10i cm⁻¹ at Γ.", "The remaining notes are on the crystal's structure and ground state.", "The ground state's band edges weren't searched for again with spin–orbit coupling, so its gap with that may be too wide.", "Without a U, the gap in r²SCAN of a compound with moments on an open d shell can be several times too narrow."]}, "run_times": {"this_property": ["Drawing of randomly displaced supercells: 5 s on 4 vCPUs (AMD EPYC).", "r²SCAN single point, 24 runs (spin-polarised): from 5.8 min (180 atoms, 2×2×2 k-mesh) to 31 min (300 atoms, 2×2×2 k-mesh) on 16 vCPUs (AMD EPYC), summing to 6.3 h.", "r²SCAN single point, 4 runs (spin-polarised): from 10 min (180 atoms, 3×3×3 k-mesh) to 29 min (300 atoms, 12 k-points) on 32 vCPUs, summing to 72 min.", "phono3py and FourPhonon, phonon Boltzmann transport with three-phonon scattering and randomly sampled four-phonon processes, after a fit of force constants to given forces (30 atoms, 147 three-phonon q-points): 4.0 min on 16 vCPUs (AMD EPYC).", "Together these used 141 vCPU-hours."]}}